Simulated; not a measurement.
{"formula": "BiSc2MoO8", "space_group": "Cmmm", "property": "plasma frequency and Fermi velocity", "method": {"name": "r²SCAN", "program": "The DFT code and BoltzTraP2 26.3.1", "known_error": "In our tests on 28 metals, its plasma frequencies missed the measured ones by 13% in the median and were mostly too high, most of all in the magnets Fe and FeSn, at 1.7 and 2.6 times the measured."}, "notes": ["BoltzTraP2 interpolated the bands from 604 irreducible k-points. The sums over the Fermi surface are at 300 K, without spin–orbit coupling. The plasma frequency is Drude's, unscreened. All electrons are taken to have one mean free path λ, which isn't calculated. Correlations that make electrons heavier are left out."], "caution": "Some of these results are doubtful; see the notes after them.", "values": {"plasma_frequency_eV": 2.76, "rms_fermi_velocity_1e5_m_per_s": 4.94, "resistivity_times_mean_free_path_1e-16_ohm_m2": 36.4, "lowest_plasma_frequency_eV": 0.12, "highest_plasma_frequency_eV": 3.99, "resistivity_times_mean_free_path_along_best_axis_1e-16_ohm_m2": 19.0, "resistivity_times_mean_free_path_along_worst_axis_1e-16_ohm_m2": null}, "structure": {"cell": {"a": 6.711, "b": 6.867, "c": 6.477}, "sites": [["Bi", "2a", 0, 0, 0], ["Sc", "4l", 0, 0.5, 0.256], ["Mo", "2d", 0, 0, 0.5], ["O", "4g", 0.3158, 0, 0], ["O", "4h", 0.286, 0, 0.5], ["O", "8n", 0, 0.1909, 0.2804]], "relaxed_in": "r²SCAN", "starting_structure": "a calculated one from the Alexandria database"}, "ground_state": {"method": "r²SCAN", "program": "dft", "energy_above_hull_meV_per_atom": 103, "magnetic_order": "none"}, "notes_on_the_results": {"notes": ["The plasma frequency is 3.99 eV along c, 2.63 along a and 0.12 along b, with a root mean square of 2.76. On their own k-mesh, these sums have 0.15 states per eV and atom at the Fermi level.", "The resistivity times λ is 19.0 × 10⁻¹⁶ Ω m² along c, 33.5 along a and 12000 along b, with a harmonic mean of 36.4. A product of over 999 isn't given as a value, since it is only rough, and the k-mesh's noise can make it far too low.", "A plasma frequency under 0.2 eV may be mostly the k-mesh's noise."]}, "run_times": {"this_property": ["r²SCAN single point with band energies, 5 runs (12 atoms, 300 k-points): from 10 s (bands at 93 k-points) to 25 s (bands at 604 k-points) on 16 vCPUs (Intel Xeon), summing to 88 s.", "BoltzTraP2, band interpolation and Boltzmann transport, 3 runs (12 atoms, 1 band): from 3 s (93 irreducible k-points) to 4 s (604 irreducible k-points) on 4 vCPUs (AMD EPYC), summing to 10 s.", "Together these used 24 vCPU-minutes."]}}